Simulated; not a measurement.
{"formula": "SrSc2O4", "space_group": "Fd-3m", "property": "Seebeck coefficient against doping and temperature", "of": {"carriers": "electrons"}, "method": {"name": "Boltzmann equation at a constant relaxation time, on HSE06's bands with spin–orbit coupling, as our own script fitted them to its levels and r²SCAN's", "program": "The DFT code and BoltzTraP2 26.3.1", "known_error": "In our only tests with gaps over 1 eV in r²SCAN, on three oxides and TiCoSb, whose gaps reach 2.2 eV, it fell short of all 14 measured coefficients, typically by a third."}, "notes": ["BoltzTraP2 interpolated the bands from 60 k-points that symmetry leaves distinct, and misses further points near the edges by about 3 meV.", "Each mass is that of one parabolic band with as many electrons and the same conductivity or Seebeck coefficient.", "While one sign of carrier conducts, the coefficient depends on how the relaxation time changes with energy, and not on its length. The second set of values has scattering in proportion to the density of states, which in doped crystals missed measurements by more, nearly always falling short, and sometimes had the wrong sign.", "The highest power factor is sought among the dopings of 10¹⁷ to 10²¹ per cm³ that give the coefficient the carriers' own sign, and leave the Fermi level within 0.5 eV of the gap.", "Doping only moves the Fermi level in the static crystal's bands, which is crude at 10²¹ per cm³. Phonon drag and polarons are left out, and whether the crystal can be so doped or so heated isn't calculated.", "The remaining notes are on the crystal's structure and ground state.", "The gap in r²SCAN is typically 20 to 30% too narrow, by our tests."], "caution": "The crystal's structure or ground state is in some doubt; see the notes after the results.", "structure": {"origin_choice": 2, "cell": {"a": 9.255}, "sites": [["Sr", "8a", 0.125, 0.125, 0.125], ["Sc", "16d", 0.5, 0.5, 0.5], ["O", "32e", 0.2701, 0.2701, 0.2701]], "relaxed_in": "r²SCAN", "starting_structure": "a calculated one from the Materials Project"}, "values": {"net_doping_per_cm3": [1e+18, 1e+19, 1e+20, 1e+21], "seebeck_coefficient_microvolt_per_K": {"300 K": [-532, -335, -153, -43], "600 K": [-624, -426, -235, -85], "900 K": [-681, -483, -289, -122]}, "seebeck_coefficient_with_scattering_by_density_of_states_microvolt_per_K": {"300 K": [-481, -286, -112, -23], "600 K": [-571, -374, -185, -47], "900 K": [-624, -426, -233, -71]}, "conductivity_over_relaxation_time_1e18_per_ohm_m_s": {"300 K": [0.033, 0.33, 3.2, 29], "600 K": [0.031, 0.31, 3.1, 28], "900 K": [0.03, 0.3, 2.9, 27]}, "fermi_level_above_the_conduction_band_bottom_eV": {"300 K": [-0.1, -0.03, 0.04, 0.25], "600 K": [-0.25, -0.13, 0.01, 0.24], "900 K": [-0.42, -0.24, -0.05, 0.22]}, "conductivity_mass_in_electron_masses": {"300 K": [0.86, 0.86, 0.88, 0.99], "600 K": [0.91, 0.91, 0.92, 1.0], "900 K": [0.95, 0.95, 0.96, 1.0]}, "seebeck_mass_in_electron_masses": {"300 K": [1.3, 1.3, 1.3, 1.5], "600 K": [1.4, 1.4, 1.4, 1.5], "900 K": [1.4, 1.4, 1.4, 1.5]}, "highest_power_factor_over_relaxation_time_1e10_W_per_m_K2_s": {"300 K": 7.5, "600 K": 22, "900 K": 40}, "doping_at_that_power_factor_per_cm3": {"300 K": 1e+20, "600 K": 5e+20, "900 K": 9e+20}, "seebeck_coefficient_at_that_power_factor_microvolt_per_K": {"300 K": -137, "600 K": -126, "900 K": -126}, "gap_of_these_bands_eV": 5.31}, "ground_state": {"method": "r²SCAN", "program": "dft", "energy_above_hull_meV_per_atom": 63, "magnetic_order": "none"}, "notes_on_the_results": {"notes": ["The bands are r²SCAN's, corrected by a fit to HSE06's own levels at 41 k-points. Near the edges the fit misses a point that is left out of it by about 2 meV, on average.", "The bands have a gap of 5.31 eV, against a gap of 4.07 eV in r²SCAN with spin–orbit coupling.", "Within 0.3 eV of their bottom, the conduction bands have minima at Γ (one valley, shared by 2 bands).", "The remaining notes are on the crystal's structure and ground state.", "The crystal lies 63 meV per atom above another structure of this formula, one from the Materials Project in space group Pnma."]}, "run_times": {"this_property": ["r²SCAN+SOC single point with band energies, 3 runs (14 atoms, 4×4×4 k-mesh): from 5 s (bands at 8 k-points) to 21 s (bands at 76 k-points) on 16 vCPUs (AMD EPYC), summing to 35 s.", "r²SCAN+SOC single point with band energies (14 atoms, 4×4×4 k-mesh, bands at 3 k-points): 13 s on 4 vCPUs (AMD EPYC).", "Gaussian-process model of a hybrid's correction to the bands, 3 runs: 2 to 3 s each on 4 vCPUs (AMD EPYC), summing to 7 s.", "HSE06+SOC single point with band energies, 2 runs (14 atoms, 16 k-points, light settings): 71 s (bands at 21 k-points) and 3.2 min (bands at 17 k-points) on 16 vCPUs.", "BoltzTraP2, band interpolation and Boltzmann transport (14 atoms, 14 bands, 60 irreducible k-points): 9 s on 4 vCPUs (AMD EPYC).", "BoltzTraP2, band interpolation and search for valleys (14 atoms, 14 bands, 60 irreducible k-points): 4 s on 4 vCPUs (AMD EPYC).", "Together these used 81 vCPU-minutes."]}}